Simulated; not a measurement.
{"fragment": "NH2NH", "formula": "H3N2", "covered_by": "chd*, 2 in the cell, or 1.2 a nm²", "abbreviations": {"chd": "1,3-cyclohexadiene, C6H8"}, "face": "Ru(10-15)", "about": "Part of a network of reactions for the thermal atomic layer deposition of Ru on itself. The slab was cut from the crystal at rev-vdW-DF2's lattice (a = 2.711, c = 4.276 Å), and is 7.2 Å thick, with its lowest 50% of atoms held. It has narrow (0001) terraces, between steps of both close-packed sorts. In rev-vdW-DF2's tests of this slab with Cl, CO and an adatom, a finer k-mesh than the energies' moved an energy of adsorption by up to 0.01 eV (0.6%), a wider cell (where the site was the same) by 0.01 eV (0.6%), and more held layers by 0.13 eV (7.0%), where the percentages are of those energies' mean size.", "method": "Plane-wave PAW DFT in our DFT code. rev-vdW-DF2 made the structures and vibrations, from starts that learned potentials proposed, and r²SCAN+rVV10, optB88-vdW and RPBE are single points on those structures. optB88-vdW is close kin to rev-vdW-DF2, so their agreement shows little. RPBE has no dispersion, so it binds large fragments too weakly, to the slab and to each other. A star marks what is adsorbed. Energies are electronic, with no zero-point energy unless they say so. PET-MAD ran with D3 dispersion. The slab is Ru100, with its lowest 50 atoms held, in a cell of 1.69 nm² by 25 Å, with a dipole correction. Its k-mesh is 2×2 shifted for structures and 2×2 shifted for energies, which are extrapolated from a Gaussian smearing of 0.2 eV. Each energy had a search for lower electronic states. rev-vdW-DF2's also tested for a magnet, and the other methods have spin only where it found one. In a bond or a structure the slab's atoms are marked (s) and the layer's (l), and z is from the slab's highest atom under the layer alone. Atoms count as bonded within 1.22 times the sum of their covalent radii plus 0.1 Å, and hollows of different stacking aren't told apart. Wavenumbers are with the slab held still, so by the reduced mass the stretch of a bond to one of its atoms is too low, by up to about half where that atom is much the lighter. The layer is held still too, so the stretch of a heavy atom's bond to one of its light atoms can be several times too low. The layer's copies are spectators, and whatever the equation names is added to them. Every structure has that same count, which stay whole on the slab but are arranged anew, and its energy is taken against the layer alone, as its own search arranged it, which needn't be the lowest way. What is added can squeeze the spectators into the rest of a small cell, which can cost more than on a wide face at this coverage. Only a metal atom that is added, bare or in a complex, may bond to spectators, and not if one of its ligands is their like. Any other bond to one counts as another species, and so as another step. Whether such a layer would form, or last at a process's temperature, isn't tested here.", "the_layer_alone_in_rev-vdW-DF2": {"copies_by_their_bonds": {"C to 1 Ru (×4)": 2}}, "known_errors": ["Against 9 binding energies of H, O and small molecules on Ru, Rh and Ir, derived from measurements, the mean absolute error was 0.33 eV (29% of the mean size) in rev-vdW-DF2, 0.49 (43%) in r²SCAN+rVV10, 0.33 (29%) in optB88-vdW and 0.29 (25%) in RPBE. In rev-vdW-DF2, all of them were too strong. RPBE's error is mostly that of NH₃ and two alkanes, which it binds too weakly or not at all. In rev-vdW-DF2, 7 differences between them of over 0.2 eV (0.61 on average) were 25% off, and 100% had the right sign. So rev-vdW-DF2 missed our pass mark (0.2 eV and 25%, with differences under 50% off and 85% right in sign). Trends between faces are barely tested. No measured case had a halogen, a precursor or a large ligand, or was on Mo or a compound.", "That check is of clean faces. Among spectators only two values were checked, water's binding among O on Ru and CO's barrier to burning among O on Rh (with 0.44 of a layer, against the measured 0.5), and the mean absolute error was 0.18 eV (20% of the mean size) in rev-vdW-DF2, 0.33 (37%) in r²SCAN+rVV10, 0.18 (21%) in optB88-vdW and 0.27 (30%) in RPBE. These are too few for a pass.", "A lower arrangement may exist. A fragment that is no step's reactant has seldom had such a start.", "Of 161 random states and tops on covered faces, a search twice as long from another seed found one lower by over 0.1 eV for 29 (18%), by 1.12 eV at most, and only a higher one for 25. It found one for 1 of the 2 that had none.", "In 14 random cases with no spin in the narrower cells, VASP's r²SCAN+rVV10 gave the saddles' heights over their two ends within 0.008 eV of this program's on average (1.0% of their mean size), and 0.04 eV at worst."], "search": "The learned potential PET-MAD relaxed 66 starts, and then 32 changes to the lowest. Some were set aside, as it bonded to a spectator (1 start). Another learned potential relaxed the lowest again. DFT relaxed 4 of the proposed structures.", "reaction": "2 NH3(g) → NH2NH* + 1.5 H2(g)", "its_energy_eV": {"covered": {"rev-vdW-DF2": 0.11, "r²SCAN+rVV10": 0.11, "optB88-vdW": 0.13, "RPBE": 1.11, "range": "1.00 eV, 274% of their mean size (0.02 eV without RPBE)", "signs": "agree"}, "clean": {"rev-vdW-DF2": -0.06, "r²SCAN+rVV10": -0.06, "optB88-vdW": -0.03, "RPBE": 0.94}}, "rise_from_the_clean_face_eV": {"rev-vdW-DF2": 0.17, "r²SCAN+rVV10": 0.17, "optB88-vdW": 0.15, "RPBE": 0.17, "range": "0.02 eV, 12% of their mean size (0.02 eV without RPBE)", "signs": "agree"}, "in_rev-vdW-DF2": {"bonded": "N to 2 Ru; N to 1 Ru", "bonded_on_the_clean_face": "N to 2 Ru; N to 1 Ru", "bonds_to_the_slab_Å": {"N1–Ru(s)": [2.12, 2.13], "N3–Ru(s)": [2.18]}, "own_bonds_Å": {"N1–H2": 1.03, "N1–N3": 1.46, "N3–H4": 1.03, "N3–H5": 1.03}, "bader_charge_e": -0.3, "bader_charges_e": {"N1": -0.71, "H2": 0.36, "N3": -0.69, "H4": 0.38, "H5": 0.37}, "work_function_eV": {"the_layer_alone": 4.21, "with_it": 3.8}, "wavenumbers_cm-1": "171 215 331 377 474 593 672 869 1026 1184 1284 1556 3269 3317 3358", "to_the_nearest_spectators_Å": ["H4–H(l) 2.49", "H5–H(l) 3.45"], "structure_Å": "N1 0.00 0.00 1.28; H2 0.27 0.72 1.95; N3 0.08 -1.33 1.86; H4 1.04 -1.55 2.17; H5 -0.58 -1.44 2.64; Ru(s) 0.75 -0.05 -0.71; Ru(s) -1.70 0.12 0.00; Ru(s) -0.47 -2.31 -0.01; H(l) 2.88 0.12 2.11; H(l) -3.55 -3.17 2.82"}, "notes": ["Some of the clean face's values are from a cell of another width."], "run_times": ["a search for a fragment's layers with the learned potential PET-MAD (198 atoms): 7,000 s on 16 vCPUs (AMD EPYC).", "anneals by molecular dynamics, and relaxations with a learned potential, and not DFT (128 atoms): 88 s on one shared H100.", "relaxations with a learned potential, and not DFT, 2 runs (128 to 133 atoms): 1 to 2 s each on one shared H100.", "rev-vdW-DF2 relaxation of a slab in our DFT code, 8 runs (128 to 133 atoms): 254 to 1,365 s each on 16 vCPUs (AMD EPYC, Intel Xeon).", "rev-vdW-DF2 single point on a slab in our DFT code, with a search for lower electronic states, 3 runs (128 to 133 atoms): 129 to 1,146 s each on 16 vCPUs (AMD EPYC, Intel Xeon).", "a search for a fragment's poses with the learned potential PET-MAD (105 atoms): 192 s on 16 vCPUs (Intel Xeon).", "a search for a fragment's poses among spectators with the learned potential PET-MAD (133 atoms): 672 s on 16 vCPUs (Intel Xeon).", "r²SCAN+rVV10 single point on a slab in our DFT code, with a search for lower electronic states, 2 runs (128 to 133 atoms): 284 to 629 s each on 16 vCPUs (AMD EPYC, Intel Xeon).", "optB88-vdW single point on a slab in our DFT code, with a search for lower electronic states, 2 runs (128 to 133 atoms): 104 to 109 s each on 16 vCPUs (AMD EPYC).", "RPBE single point on a slab in our DFT code, with a search for lower electronic states, 2 runs (128 to 133 atoms): 54 to 68 s each on 16 vCPUs (AMD EPYC).", "rev-vdW-DF2 force constants of an adsorbate by finite differences in our DFT code (133 atoms): 1,354 s on 16 vCPUs (Intel Xeon)."]}